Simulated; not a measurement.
{"formula": "Sc2CuAl3", "space_group": "R-3m", "property": "plasma frequency and Fermi velocity", "method": {"name": "r²SCAN", "program": "The DFT code and BoltzTraP2 26.3.1", "known_error": "In our tests on 28 metals, its plasma frequencies missed the measured ones by 13% in the median and were mostly too high, most of all in the magnets Fe and FeSn, at 1.7 and 2.6 times the measured."}, "notes": ["BoltzTraP2 interpolated the bands from 580 irreducible k-points. The sums over the Fermi surface are at 300 K, without spin–orbit coupling. The plasma frequency is Drude's, unscreened. All electrons are taken to have one mean free path λ, which isn't calculated. Correlations that make electrons heavier are left out."], "caution": "The crystal's structure or ground state is in some doubt; see the notes after the results.", "values": {"plasma_frequency_eV": 4.8, "rms_fermi_velocity_1e5_m_per_s": 4.82, "resistivity_times_mean_free_path_1e-16_ohm_m2": 11.0, "lowest_plasma_frequency_eV": 4.64, "highest_plasma_frequency_eV": 5.1, "resistivity_times_mean_free_path_along_best_axis_1e-16_ohm_m2": 9.56, "resistivity_times_mean_free_path_along_worst_axis_1e-16_ohm_m2": 12.0}, "structure": {"cell": {"a": 5.329, "c": 12.47}, "sites": [["Sc", "6c", 0, 0, 0.3754], ["Cu", "3a", 0, 0, 0], ["Al", "9d", 0.5, 0, 0.5]], "relaxed_in": "r²SCAN", "starting_structure": "a calculated one, made by putting other elements into a structure from the Materials Project or the Crystallography Open Database and relaxing it with the learned potential PET-OMat"}, "ground_state": {"method": "r²SCAN", "program": "dft", "energy_above_hull_meV_per_atom": 0, "magnetic_order": "none", "kind_of_order_is_decided_in_this_method": false}, "notes_on_the_results": {"notes": ["The plasma frequency is 4.64 eV in the ab plane and 5.10 along c, with a root mean square of 4.80. On their own k-mesh, these sums have 0.65 states per eV and atom at the Fermi level.", "The resistivity times λ is 12.0 × 10⁻¹⁶ Ω m² in the ab plane and 9.56 along c, with a harmonic mean of 11.0.", "The remaining notes are on the crystal's structure and ground state.", "The magnetic order is undecided, since the lowest states are too close to rank with confidence."]}, "run_times": {"this_property": ["r²SCAN single point with band energies, 4 runs (6 atoms, 448 k-points): from 11 s (bands at 85 k-points) to 23 s (bands at 320 k-points) on 4 vCPUs (AMD EPYC), summing to 64 s.", "r²SCAN single point with band energies (6 atoms, 448 k-points, bands at 580 k-points): 11 s on 16 vCPUs (AMD EPYC).", "BoltzTraP2, band interpolation and Boltzmann transport, 3 runs (6 atoms): from 5 s (4 bands, 85 irreducible k-points) to 8 s (5 bands, 580 irreducible k-points) on 4 vCPUs (Intel Xeon), summing to 19 s.", "Together these used 8.5 vCPU-minutes."]}}